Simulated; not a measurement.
{"material": "amorphous La₀.₆Be₀.₄O₁.₃ on GaN", "family": "amorphous insulators on GaN and silicon carbide", "design": {"channel": "GaN", "host": "La", "guest": "Be", "share": 0.4, "nitrogen": 0}, "what": "one periodic stack of amorphous La₀.₆Be₀.₄O₁.₃ and GaN(0001), with two interfaces", "formula": "Be20Ga120La30H18N120O74", "method": "Quenched from the melt with the learned potential PET-MAD, and partly relaxed in r²SCAN with the channel's inner planes held. The barriers use this stack's line-up, HSE06 edges for the channel, and dielectric-dependent PBE0 edges for the vibrating glass. The channel is two mirrored halves, whose backs are capped with hydrogen and face each other across a gap.", "check_against_measurements": {"summary": "Barriers for holes were compared with 18 photoemission values from three groups, mostly of simple oxides on GaN. A change of insulator within one group's values was 0.63 eV off, against 1.03 eV for predicting no change, but among the metal oxides alone it was hardly better than predicting no change. Barriers for electrons failed the same check (1.6 eV off, no better than no change), and oxynitrides, the interface's own dipole and the other properties are unchecked.", "properties": {"barrier for holes": {"bar": "missed, with an error in a change of 0.63 eV, where 0.5 was allowed and predicting no change gives 1.03", "least_change_taken_as_resolved": "0.65 eV"}}, "failed": {"barrier for electrons": "an error in a change of 1.63 eV, against a bar of 0.50 and 1.60 for predicting no change"}}, "known_limit": "Against 12 measured cases on GaN and SiC, ten of this method's conduction edges were within about 0.8 eV, as often high as low. MgO's was about 3 eV too low, and that of an oxide of Al and Ti 1.5 eV too high. So a change in the barrier for electrons between insulators was no better than predicting none.", "caveats": ["By our own rule, a cell is partly crystallised if its cations' strongest Bragg peak is over half a perfect crystal's. Glassy ones have 0.15 to 0.4 of it, and some lie between.", "The hybrid's gaps of these glasses can miss those of real films by about 2 eV either way. Silica's is 9.9 eV against a measured 8.9 (Afanas'ev and Stesmans, 2000), and MgO's barriers on GaN are 2.3 eV for holes and 0.1 for electrons, against a measured 1.2 and 2.8 (Supardan and colleagues, 2019)."], "against_photoemission": "This very pair wasn't compared. In the check's La₂O₃ on GaN, the barrier for holes is 0.97 eV below one group's measured value. This design may miss by another amount.", "quench_ps": 13.8, "partly_crystallised": false, "strongest_bragg_peak_of_the_cations": 0.146, "barriers_ev": {"electrons": 1.55, "holes": 1.042}, "r2scan_gap_at_one_k_point_ev": 2.312, "largest_force_left_ev_angstrom": 0.049, "structure_from_learned_potential": {"lattice_angstrom": [[9.567, 5.524, 0.0], [-9.567, 5.524, 0.0], [0.0, 0.0, 47.229]], "sites_fractional": [["Ga", 0.9951, 0.499, 0.5956], ["Ga", 0.1712, 0.8371, 0.5982], ["Ga", 0.0045, 0.003, 0.5959], ["Ga", 0.1703, 0.3322, 0.5967], ["Ga", 0.3357, 0.6667, 0.5965], ["Ga", 0.3341, 0.1675, 0.5942], ["Ga", 0.5033, 0.5018, 0.5861], ["Ga", 0.6671, 0.8329, 0.596], ["Ga", 0.5128, 0.9982, 0.593], ["Ga", 0.6657, 0.3313, 0.5953], ["Ga", 0.8413, 0.6717, 0.5976], ["Ga", 0.8369, 0.1717, 0.5821], ["N", 0.1669, 0.6669, 0.583], ["N", 0.3413, 0.0009, 0.5819], ["N", 0.1679, 0.168, 0.5807], ["N", 0.3338, 0.4996, 0.5808], ["N", 0.5011, 0.8269, 0.5801], ["N", 0.5014, 0.3335, 0.5798], ["N", 0.6731, 0.6694, 0.5815], ["N", 0.8344, 0.0005, 0.5804], ["N", 0.6689, 0.1708, 0.5783], ["N", 0.8308, 0.5009, 0.5813], ["N", 0.005, 0.837, 0.5819], ["N", 0.0075, 0.3384, 0.5802], ["Ga", 0.167, 0.6679, 0.5407], ["Ga", 0.3332, 0.999, 0.5401], ["Ga", 0.1665, 0.1668, 0.5396], ["Ga", 0.3315, 0.5003, 0.5388], ["Ga", 0.4997, 0.8317, 0.5393], ["Ga", 0.4999, 0.3313, 0.5382], ["Ga", 0.6703, 0.6691, 0.5389], ["Ga", 0.8337, 0.9965, 0.5383], ["Ga", 0.6636, 0.1671, 0.5372], ["Ga", 0.833, 0.5006, 0.54], ["Ga", 0.0014, 0.8336, 0.5403], ["Ga", 0.0049, 0.3381, 0.5381], ["N", 0.0, 0.5, 0.5255], ["N", 0.1667, 0.8333, 0.5255], ["N", 0.0, 0.0, 0.5255], ["N", 0.1667, 0.3333, 0.5255], ["N", 0.3333, 0.6667, 0.5255], ["N", 0.3333, 0.1667, 0.5255], ["N", 0.5, 0.5, 0.5255], ["N", 0.6667, 0.8333, 0.5255], ["N", 0.5, 0.0, 0.5255], ["N", 0.6667, 0.3333, 0.5255], ["N", 0.8333, 0.6667, 0.5255], ["N", 0.8333, 0.1667, 0.5255], ["Ga", 0.0, 0.5, 0.4841], ["Ga", 0.1667, 0.8333, 0.4841], ["Ga", 0.0, 0.0, 0.4841], ["Ga", 0.1667, 0.3333, 0.4841], ["Ga", 0.3333, 0.6667, 0.4841], ["Ga", 0.3333, 0.1667, 0.4841], ["Ga", 0.5, 0.5, 0.4841], ["Ga", 0.6667, 0.8333, 0.4841], ["Ga", 0.5, 0.0, 0.4841], ["Ga", 0.6667, 0.3333, 0.4841], ["Ga", 0.8333, 0.6667, 0.4841], ["Ga", 0.8333, 0.1667, 0.4841], ["N", 0.1667, 0.6667, 0.4705], ["N", 0.3333, 1.0, 0.4705], ["N", 0.1667, 0.1667, 0.4705], ["N", 0.3333, 0.5, 0.4705], ["N", 0.5, 0.8333, 0.4705], ["N", 0.5, 0.3333, 0.4705], ["N", 0.6667, 0.6667, 0.4705], ["N", 0.8333, 1.0, 0.4705], ["N", 0.6667, 0.1667, 0.4705], ["N", 0.8333, 0.5, 0.4705], ["N", 0.0, 0.8333, 0.4705], ["N", 1.0, 0.3333, 0.4705], ["Ga", 0.1667, 0.6667, 0.4291], ["Ga", 0.3333, 1.0, 0.4291], ["Ga", 0.1667, 0.1667, 0.4291], ["Ga", 0.3333, 0.5, 0.4291], ["Ga", 0.5, 0.8333, 0.4291], ["Ga", 0.5, 0.3333, 0.4291], ["Ga", 0.6667, 0.6667, 0.4291], ["Ga", 0.8333, 1.0, 0.4291], ["Ga", 0.6667, 0.1667, 0.4291], ["Ga", 0.8333, 0.5, 0.4291], ["Ga", 0.0, 0.8333, 0.4291], ["Ga", 1.0, 0.3333, 0.4291], ["N", 0.0, 0.5, 0.4155], ["N", 0.1667, 0.8333, 0.4155], ["N", 0.0, 0.0, 0.4155], ["N", 0.1667, 0.3333, 0.4155], ["N", 0.3333, 0.6667, 0.4155], ["N", 0.3333, 0.1667, 0.4155], ["N", 0.5, 0.5, 0.4155], ["N", 0.6667, 0.8333, 0.4155], ["N", 0.5, 0.0, 0.4155], ["N", 0.6667, 0.3333, 0.4155], ["N", 0.8333, 0.6667, 0.4155], ["N", 0.8333, 0.1667, 0.4155], ["Ga", 0.0, 0.5, 0.3741], ["Ga", 0.1667, 0.8333, 0.3741], ["Ga", 0.0, 0.0, 0.3741], ["Ga", 0.1667, 0.3333, 0.3741], ["Ga", 0.3333, 0.6667, 0.3741], ["Ga", 0.3333, 0.1667, 0.3741], ["Ga", 0.5, 0.5, 0.3741], ["Ga", 0.6667, 0.8333, 0.3741], ["Ga", 0.5, 0.0, 0.3741], ["Ga", 0.6667, 0.3333, 0.3741], ["Ga", 0.8333, 0.6667, 0.3741], ["Ga", 0.8333, 0.1667, 0.3741], ["N", 0.1667, 0.6667, 0.3606], ["N", 0.3333, 1.0, 0.3606], ["N", 0.1667, 0.1667, 0.3606], ["N", 0.3333, 0.5, 0.3606], ["N", 0.5, 0.8333, 0.3606], ["N", 0.5, 0.3333, 0.3606], ["N", 0.6667, 0.6667, 0.3606], ["N", 0.8333, 1.0, 0.3606], ["N", 0.6667, 0.1667, 0.3606], ["N", 0.8333, 0.5, 0.3606], ["N", 0.0, 0.8333, 0.3606], ["N", 1.0, 0.3333, 0.3606], ["H", 0.3333, 1.0, 0.339], ["H", 0.1667, 0.1667, 0.339], ["H", 0.3333, 0.5, 0.339], ["H", 0.5, 0.8333, 0.339], ["H", 0.6667, 0.6667, 0.339], ["H", 0.6667, 0.1667, 0.339], ["H", 0.8333, 0.5, 0.339], ["H", 0.0, 0.8333, 0.339], ["H", 1.0, 0.3333, 0.339], ["Ga", 0.9955, 0.4988, 0.0006], ["Ga", 0.1634, 0.8316, 0.9989], ["Ga", 0.0003, 0.9984, 0.9986], ["Ga", 0.1651, 0.3315, 0.9991], ["Ga", 0.3255, 0.665, 0.0003], ["Ga", 0.3343, 0.1709, 0.0003], ["Ga", 0.498, 0.502, 0.0003], ["Ga", 0.6544, 0.826, 0.0017], ["Ga", 0.4977, 0.0052, 0.9996], ["Ga", 0.6676, 0.3356, 0.0014], ["Ga", 0.8318, 0.6669, 0.9987], ["Ga", 0.831, 0.1632, 0.9987], ["N", 0.161, 0.6653, 0.0142], ["N", 0.3286, 0.0011, 0.0129], ["N", 0.1648, 0.1652, 0.0132], ["N", 0.3306, 0.5003, 0.0136], ["N", 0.4919, 0.8352, 0.0135], ["N", 0.5002, 0.3365, 0.0138], ["N", 0.6651, 0.6646, 0.0136], ["N", 0.8288, 0.9942, 0.0123], ["N", 0.6672, 0.1674, 0.0135], ["N", 0.8319, 0.5017, 0.0143], ["N", 0.9976, 0.8319, 0.0128], ["N", 0.9982, 0.3314, 0.0123], ["Ga", 0.166, 0.6668, 0.0551], ["Ga", 0.3324, 0.9998, 0.0546], ["Ga", 0.1663, 0.1663, 0.0547], ["Ga", 0.3329, 0.5, 0.0549], ["Ga", 0.4985, 0.8337, 0.055], ["Ga", 0.5001, 0.3339, 0.0552], ["Ga", 0.667, 0.666, 0.0551], ["Ga", 0.8334, 0.9995, 0.0544], ["Ga", 0.6671, 0.1666, 0.0549], ["Ga", 0.8336, 0.5007, 0.0552], ["Ga", 0.9998, 0.833, 0.0544], ["Ga", 1.0, 0.3331, 0.0544], ["N", 0.0, 0.5, 0.0685], ["N", 0.1667, 0.8333, 0.0685], ["N", 0.0, 0.0, 0.0685], ["N", 0.1667, 0.3333, 0.0685], ["N", 0.3333, 0.6667, 0.0685], ["N", 0.3333, 0.1667, 0.0685], ["N", 0.5, 0.5, 0.0685], ["N", 0.6667, 0.8333, 0.0685], ["N", 0.5, 0.0, 0.0685], ["N", 0.6667, 0.3333, 0.0685], ["N", 0.8333, 0.6667, 0.0685], ["N", 0.8333, 0.1667, 0.0685], ["Ga", 0.0, 0.5, 0.11], ["Ga", 0.1667, 0.8333, 0.11], ["Ga", 0.0, 0.0, 0.11], ["Ga", 0.1667, 0.3333, 0.11], ["Ga", 0.3333, 0.6667, 0.11], ["Ga", 0.3333, 0.1667, 0.11], ["Ga", 0.5, 0.5, 0.11], ["Ga", 0.6667, 0.8333, 0.11], ["Ga", 0.5, 0.0, 0.11], ["Ga", 0.6667, 0.3333, 0.11], ["Ga", 0.8333, 0.6667, 0.11], ["Ga", 0.8333, 0.1667, 0.11], ["N", 0.1667, 0.6667, 0.1235], ["N", 0.3333, 1.0, 0.1235], ["N", 0.1667, 0.1667, 0.1235], ["N", 0.3333, 0.5, 0.1235], ["N", 0.5, 0.8333, 0.1235], ["N", 0.5, 0.3333, 0.1235], ["N", 0.6667, 0.6667, 0.1235], ["N", 0.8333, 1.0, 0.1235], ["N", 0.6667, 0.1667, 0.1235], ["N", 0.8333, 0.5, 0.1235], ["N", 0.0, 0.8333, 0.1235], ["N", 1.0, 0.3333, 0.1235], ["Ga", 0.1667, 0.6667, 0.165], ["Ga", 0.3333, 1.0, 0.165], ["Ga", 0.1667, 0.1667, 0.165], ["Ga", 0.3333, 0.5, 0.165], ["Ga", 0.5, 0.8333, 0.165], ["Ga", 0.5, 0.3333, 0.165], ["Ga", 0.6667, 0.6667, 0.165], ["Ga", 0.8333, 1.0, 0.165], ["Ga", 0.6667, 0.1667, 0.165], ["Ga", 0.8333, 0.5, 0.165], ["Ga", 0.0, 0.8333, 0.165], ["Ga", 1.0, 0.3333, 0.165], ["N", 0.0, 0.5, 0.1785], ["N", 0.1667, 0.8333, 0.1785], ["N", 0.0, 0.0, 0.1785], ["N", 0.1667, 0.3333, 0.1785], ["N", 0.3333, 0.6667, 0.1785], ["N", 0.3333, 0.1667, 0.1785], ["N", 0.5, 0.5, 0.1785], ["N", 0.6667, 0.8333, 0.1785], ["N", 0.5, 0.0, 0.1785], ["N", 0.6667, 0.3333, 0.1785], ["N", 0.8333, 0.6667, 0.1785], ["N", 0.8333, 0.1667, 0.1785], ["Ga", 0.0, 0.5, 0.22], ["Ga", 0.1667, 0.8333, 0.22], ["Ga", 0.0, 0.0, 0.22], ["Ga", 0.1667, 0.3333, 0.22], ["Ga", 0.3333, 0.6667, 0.22], ["Ga", 0.3333, 0.1667, 0.22], ["Ga", 0.5, 0.5, 0.22], ["Ga", 0.6667, 0.8333, 0.22], ["Ga", 0.5, 0.0, 0.22], ["Ga", 0.6667, 0.3333, 0.22], ["Ga", 0.8333, 0.6667, 0.22], ["Ga", 0.8333, 0.1667, 0.22], ["N", 0.1667, 0.6667, 0.2335], ["N", 0.3333, 1.0, 0.2335], ["N", 0.1667, 0.1667, 0.2335], ["N", 0.3333, 0.5, 0.2335], ["N", 0.5, 0.8333, 0.2335], ["N", 0.5, 0.3333, 0.2335], ["N", 0.6667, 0.6667, 0.2335], ["N", 0.8333, 1.0, 0.2335], ["N", 0.6667, 0.1667, 0.2335], ["N", 0.8333, 0.5, 0.2335], ["N", 0.0, 0.8333, 0.2335], ["N", 1.0, 0.3333, 0.2335], ["H", 0.3333, 1.0, 0.2551], ["H", 0.1667, 0.1667, 0.2551], ["H", 0.3333, 0.5, 0.2551], ["H", 0.5, 0.8333, 0.2551], ["H", 0.6667, 0.6667, 0.2551], ["H", 0.6667, 0.1667, 0.2551], ["H", 0.8333, 0.5, 0.2551], ["H", 0.0, 0.8333, 0.2551], ["H", 1.0, 0.3333, 0.2551], ["Be", 0.624, 0.6022, 0.7034], ["La", 0.4448, 0.2301, 0.7929], ["O", 0.2906, 0.6995, 0.6945], ["O", 0.9863, 0.9132, 0.7253], ["Be", 0.8205, 0.4832, 0.8839], ["Be", 0.9025, 0.3299, 0.7108], ["O", 0.1713, 0.1166, 0.8708], ["O", 0.6067, 0.7867, 0.9635], ["O", 0.4587, 0.2019, 0.6913], ["O", 0.6372, 0.3009, 0.633], ["La", 0.2055, 0.4734, 0.9203], ["O", 0.9399, 0.2726, 0.6847], ["O", 0.1646, 0.8063, 0.96], ["O", 0.6768, 0.2964, 0.7739], ["La", 0.1783, 0.0945, 0.923], ["La", 0.7872, 0.2551, 0.9233], ["La", 0.1374, 0.5003, 0.6633], ["O", 0.5297, 0.6672, 0.7122], ["O", 0.1907, 0.3206, 0.9606], ["La", 0.7748, 0.4735, 0.6625], ["O", 0.735, 0.6447, 0.7275], ["O", 0.705, 0.6747, 0.8355], ["O", 0.7013, 0.0234, 0.784], ["O", 0.0493, 0.1668, 0.7737], ["Be", 0.8502, 0.7997, 0.7415], ["La", 0.3544, 0.3334, 0.667], ["O", 0.0342, 0.671, 0.6956], ["La", 0.5852, 0.1721, 0.726], ["La", 0.29, 0.5622, 0.7345], ["La", 0.9276, 0.0447, 0.8618], ["Be", 0.6125, 0.341, 0.8522], ["O", 0.437, 0.8992, 0.8702], ["O", 0.1928, 0.121, 0.6912], ["Be", 0.064, 0.0849, 0.8008], ["La", 0.3144, 0.3377, 0.8546], ["Be", 0.1449, 0.6537, 0.9529], ["O", 0.2464, 0.4491, 0.7852], ["Be", 0.4958, 0.655, 0.9479], ["O", 0.8122, 0.492, 0.9167], ["O", 0.7382, 0.3377, 0.8701], ["O", 0.4617, 0.4539, 0.8141], ["O", 0.3459, 0.6565, 0.6351], ["O", 0.6937, 0.9213, 0.8448], ["La", 0.0376, 0.159, 0.7164], ["La", 0.5222, 0.7795, 0.6683], ["O", 0.6804, 0.3503, 0.9618], ["O", 0.2313, 0.3962, 0.701], ["O", 0.6899, 0.845, 0.6341], ["O", 0.1755, 0.3451, 0.6352], ["Be", 0.4142, 0.5472, 0.7955], ["O", 0.9149, 0.7468, 0.7706], ["O", 0.9144, 0.4826, 0.798], ["O", 0.9964, 0.3463, 0.8961], ["O", 0.8303, 0.1448, 0.9599], ["O", 0.8629, 0.6802, 0.6361], ["Be", 0.5041, 0.1835, 0.9502], ["Be", 0.754, 0.4046, 0.7976], ["O", 0.6787, 0.4291, 0.8218], ["Be", 0.3095, 0.1009, 0.7069], ["O", 0.7443, 0.0551, 0.8978], ["O", 0.8266, 0.9877, 0.6874], ["O", 0.9313, 0.6117, 0.8694], ["Be", 0.6109, 0.6954, 0.7417], ["La", 0.2702, 0.9694, 0.8545], ["La", 0.0198, 0.8752, 0.6675], ["O", 0.4712, 0.673, 0.9159], ["La", 0.8928, 0.2585, 0.7818], ["Be", 0.1856, 0.2935, 0.7878], ["O", 0.226, 0.9319, 0.9033], ["La", 0.0341, 0.4637, 0.8537], ["O", 0.0056, 0.9896, 0.9595], ["Be", 0.7332, 0.0295, 0.7037], ["Be", 0.3385, 0.3477, 0.9525], ["O", 0.4954, 0.0441, 0.9613], ["Be", 0.826, 0.5024, 0.9531], ["La", 0.6924, 0.816, 0.8008], ["O", 0.4443, 0.6876, 0.8167], ["O", 0.3741, 0.2165, 0.9606], ["La", 0.6495, 0.0978, 0.8548], ["O", 0.8242, 0.6423, 0.9595], ["O", 0.2176, 0.2021, 0.809], ["O", 0.4708, 0.5035, 0.9596], ["O", 0.9223, 0.2368, 0.8335], ["O", 0.1874, 0.8655, 0.6369], ["O", 0.3195, 0.9809, 0.798], ["O", 0.3406, 0.1812, 0.6324], ["La", 0.9232, 0.5696, 0.7402], ["O", 0.2626, 0.5096, 0.8675], ["O", 0.1614, 0.6609, 0.9178], ["La", 0.9957, 0.7401, 0.9174], ["O", 0.7839, 0.3691, 0.7098], ["O", 0.9352, 0.916, 0.9019], ["O", 0.291, 0.651, 0.9615], ["O", 0.0018, 0.3922, 0.7373], ["O", 0.5553, 0.4399, 0.8663], ["O", 0.2602, 0.9301, 0.7038], ["La", 0.5001, 0.72, 0.8655], ["La", 0.8353, 0.0945, 0.6468], ["O", 0.9844, 0.5155, 0.9607], ["O", 0.5039, 0.6277, 0.7672], ["La", 0.7974, 0.9418, 0.9368], ["O", 0.99, 0.0189, 0.6342], ["O", 0.1495, 0.7343, 0.8323], ["O", 0.7373, 0.853, 0.7499], ["O", 0.5685, 0.0035, 0.6299], ["O", 0.5989, 0.0141, 0.6908], ["O", 0.7808, 0.1066, 0.7328], ["La", 0.2976, 0.7592, 0.798], ["Be", 0.6025, 0.5151, 0.8325], ["O", 0.5304, 0.2044, 0.9176], ["La", 0.568, 0.4274, 0.9177], ["La", 0.9171, 0.6906, 0.8211], ["La", 0.4174, 0.0445, 0.6544], ["O", 0.3271, 0.3374, 0.9153], ["O", 0.3549, 0.1409, 0.7433], ["La", 0.3798, 0.8722, 0.9249], ["La", 0.161, 0.9183, 0.7523], ["Be", 0.7323, 0.9879, 0.7546], ["O", 0.9665, 0.9553, 0.8177], ["Be", 0.199, 0.7678, 0.6992], ["O", 0.9599, 0.4617, 0.6333], ["O", 0.4838, 0.1851, 0.8432], ["O", 0.5922, 0.5212, 0.6761], ["O", 0.1809, 0.712, 0.7548]]}, "structure_after_r2scan": {"lattice_angstrom": [[9.567, 5.524, 0.0], [-9.567, 5.524, 0.0], [0.0, 0.0, 47.229]], "sites_fractional": [["Ga", 0.9949, 0.4988, 0.5957], ["Ga", 0.17, 0.8363, 0.5982], ["Ga", 0.0043, 0.0026, 0.5962], ["Ga", 0.1709, 0.3319, 0.5966], ["Ga", 0.335, 0.6663, 0.5963], ["Ga", 0.3339, 0.1662, 0.5945], ["Ga", 0.503, 0.5015, 0.5867], ["Ga", 0.6659, 0.832, 0.5959], ["Ga", 0.5117, 0.998, 0.5931], ["Ga", 0.6661, 0.3323, 0.5954], ["Ga", 0.841, 0.6715, 0.5979], ["Ga", 0.8364, 0.1715, 0.5825], ["N", 0.1664, 0.6667, 0.5828], ["N", 0.3405, 0.0, 0.5818], ["N", 0.1679, 0.1673, 0.5807], ["N", 0.334, 0.4997, 0.5806], ["N", 0.5006, 0.8272, 0.58], ["N", 0.5009, 0.3331, 0.5799], ["N", 0.6729, 0.6691, 0.5814], ["N", 0.8341, 0.0003, 0.5805], ["N", 0.6686, 0.1707, 0.5784], ["N", 0.8312, 0.5014, 0.5812], ["N", 0.0044, 0.8368, 0.5819], ["N", 0.0073, 0.3378, 0.5803], ["Ga", 0.1669, 0.668, 0.5408], ["Ga", 0.3331, 0.9989, 0.5403], ["Ga", 0.1665, 0.1667, 0.5398], ["Ga", 0.3316, 0.5004, 0.539], ["Ga", 0.4996, 0.8317, 0.5394], ["Ga", 0.4998, 0.3314, 0.5385], ["Ga", 0.6702, 0.6689, 0.5392], ["Ga", 0.8338, 0.9966, 0.5386], ["Ga", 0.6636, 0.1672, 0.5375], ["Ga", 0.833, 0.5008, 0.5402], ["Ga", 0.0013, 0.8335, 0.5405], ["Ga", 0.005, 0.3381, 0.5384], ["N", 0.0, 0.5, 0.5255], ["N", 0.1667, 0.8333, 0.5255], ["N", 0.0, 0.0, 0.5255], ["N", 0.1667, 0.3333, 0.5255], ["N", 0.3333, 0.6667, 0.5255], ["N", 0.3333, 0.1667, 0.5255], ["N", 0.5, 0.5, 0.5255], ["N", 0.6667, 0.8333, 0.5255], ["N", 0.5, 0.0, 0.5255], ["N", 0.6667, 0.3333, 0.5255], ["N", 0.8333, 0.6667, 0.5255], ["N", 0.8333, 0.1667, 0.5255], ["Ga", 0.0, 0.5, 0.4841], ["Ga", 0.1667, 0.8333, 0.4841], ["Ga", 0.0, 0.0, 0.4841], ["Ga", 0.1667, 0.3333, 0.4841], ["Ga", 0.3333, 0.6667, 0.4841], ["Ga", 0.3333, 0.1667, 0.4841], ["Ga", 0.5, 0.5, 0.4841], ["Ga", 0.6667, 0.8333, 0.4841], ["Ga", 0.5, 0.0, 0.4841], ["Ga", 0.6667, 0.3333, 0.4841], ["Ga", 0.8333, 0.6667, 0.4841], ["Ga", 0.8333, 0.1667, 0.4841], ["N", 0.1667, 0.6667, 0.4705], ["N", 0.3333, 1.0, 0.4705], ["N", 0.1667, 0.1667, 0.4705], ["N", 0.3333, 0.5, 0.4705], ["N", 0.5, 0.8333, 0.4705], ["N", 0.5, 0.3333, 0.4705], ["N", 0.6667, 0.6667, 0.4705], ["N", 0.8333, 1.0, 0.4705], ["N", 0.6667, 0.1667, 0.4705], ["N", 0.8333, 0.5, 0.4705], ["N", 0.0, 0.8333, 0.4705], ["N", 1.0, 0.3333, 0.4705], ["Ga", 0.1667, 0.6667, 0.4291], ["Ga", 0.3333, 1.0, 0.4291], ["Ga", 0.1667, 0.1667, 0.4291], ["Ga", 0.3333, 0.5, 0.4291], ["Ga", 0.5, 0.8333, 0.4291], ["Ga", 0.5, 0.3333, 0.4291], ["Ga", 0.6667, 0.6667, 0.4291], ["Ga", 0.8333, 1.0, 0.4291], ["Ga", 0.6667, 0.1667, 0.4291], ["Ga", 0.8333, 0.5, 0.4291], ["Ga", 0.0, 0.8333, 0.4291], ["Ga", 1.0, 0.3333, 0.4291], ["N", 0.0, 0.5, 0.4155], ["N", 0.1667, 0.8333, 0.4155], ["N", 0.0, 0.0, 0.4155], ["N", 0.1667, 0.3333, 0.4155], ["N", 0.3333, 0.6667, 0.4155], ["N", 0.3333, 0.1667, 0.4155], ["N", 0.5, 0.5, 0.4155], ["N", 0.6667, 0.8333, 0.4155], ["N", 0.5, 0.0, 0.4155], ["N", 0.6667, 0.3333, 0.4155], ["N", 0.8333, 0.6667, 0.4155], ["N", 0.8333, 0.1667, 0.4155], ["Ga", 0.0, 0.5, 0.3741], ["Ga", 0.1667, 0.8333, 0.3741], ["Ga", 0.0, 0.0, 0.3741], ["Ga", 0.1667, 0.3333, 0.3741], ["Ga", 0.3333, 0.6667, 0.3741], ["Ga", 0.3333, 0.1667, 0.3741], ["Ga", 0.5, 0.5, 0.3741], ["Ga", 0.6667, 0.8333, 0.3741], ["Ga", 0.5, 0.0, 0.3741], ["Ga", 0.6667, 0.3333, 0.3741], ["Ga", 0.8333, 0.6667, 0.3741], ["Ga", 0.8333, 0.1667, 0.3741], ["N", 0.1667, 0.6667, 0.3606], ["N", 0.3333, 1.0, 0.3606], ["N", 0.1667, 0.1667, 0.3606], ["N", 0.3333, 0.5, 0.3606], ["N", 0.5, 0.8333, 0.3606], ["N", 0.5, 0.3333, 0.3606], ["N", 0.6667, 0.6667, 0.3606], ["N", 0.8333, 1.0, 0.3606], ["N", 0.6667, 0.1667, 0.3606], ["N", 0.8333, 0.5, 0.3606], ["N", 0.0, 0.8333, 0.3606], ["N", 1.0, 0.3333, 0.3606], ["H", 0.3333, 1.0, 0.339], ["H", 0.1667, 0.1667, 0.339], ["H", 0.3333, 0.5, 0.339], ["H", 0.5, 0.8333, 0.339], ["H", 0.6667, 0.6667, 0.339], ["H", 0.6667, 0.1667, 0.339], ["H", 0.8333, 0.5, 0.339], ["H", 0.0, 0.8333, 0.339], ["H", 1.0, 0.3333, 0.339], ["Ga", 0.9967, 0.4992, 0.0005], ["Ga", 0.1649, 0.8314, 0.9989], ["Ga", 1.0, 0.9976, 0.9983], ["Ga", 0.1645, 0.3309, 0.999], ["Ga", 0.3279, 0.6647, 0.0009], ["Ga", 0.3337, 0.1703, 0.0007], ["Ga", 0.4973, 0.5015, 0.9998], ["Ga", 0.6537, 0.8257, 0.0016], ["Ga", 0.4972, 0.0048, 0.9994], ["Ga", 0.6694, 0.3366, 0.0009], ["Ga", 0.8329, 0.6672, 0.9985], ["Ga", 0.8302, 0.1616, 0.9987], ["N", 0.163, 0.665, 0.0142], ["N", 0.3291, 0.0011, 0.0131], ["N", 0.1643, 0.1648, 0.0133], ["N", 0.3305, 0.499, 0.0139], ["N", 0.4923, 0.8359, 0.0139], ["N", 0.501, 0.3366, 0.0136], ["N", 0.6651, 0.6641, 0.0134], ["N", 0.8288, 0.9933, 0.0125], ["N", 0.6669, 0.1673, 0.0134], ["N", 0.8338, 0.5027, 0.0144], ["N", 0.9991, 0.832, 0.0128], ["N", 0.9975, 0.3307, 0.0123], ["Ga", 0.1661, 0.6667, 0.055], ["Ga", 0.3324, 0.9998, 0.0546], ["Ga", 0.166, 0.1661, 0.0546], ["Ga", 0.3328, 0.4996, 0.0549], ["Ga", 0.4986, 0.8341, 0.0551], ["Ga", 0.5004, 0.3342, 0.0549], ["Ga", 0.667, 0.6658, 0.0548], ["Ga", 0.8333, 0.9993, 0.0543], ["Ga", 0.667, 0.1666, 0.0547], ["Ga", 0.8338, 0.501, 0.0551], ["Ga", 0.9999, 0.8331, 0.0542], ["Ga", 0.9998, 0.333, 0.0543], ["N", 0.0, 0.5, 0.0685], ["N", 0.1667, 0.8333, 0.0685], ["N", 0.0, 0.0, 0.0685], ["N", 0.1667, 0.3333, 0.0685], ["N", 0.3333, 0.6667, 0.0685], ["N", 0.3333, 0.1667, 0.0685], ["N", 0.5, 0.5, 0.0685], ["N", 0.6667, 0.8333, 0.0685], ["N", 0.5, 0.0, 0.0685], ["N", 0.6667, 0.3333, 0.0685], ["N", 0.8333, 0.6667, 0.0685], ["N", 0.8333, 0.1667, 0.0685], ["Ga", 0.0, 0.5, 0.11], ["Ga", 0.1667, 0.8333, 0.11], ["Ga", 0.0, 0.0, 0.11], ["Ga", 0.1667, 0.3333, 0.11], ["Ga", 0.3333, 0.6667, 0.11], ["Ga", 0.3333, 0.1667, 0.11], ["Ga", 0.5, 0.5, 0.11], ["Ga", 0.6667, 0.8333, 0.11], ["Ga", 0.5, 0.0, 0.11], ["Ga", 0.6667, 0.3333, 0.11], ["Ga", 0.8333, 0.6667, 0.11], ["Ga", 0.8333, 0.1667, 0.11], ["N", 0.1667, 0.6667, 0.1235], ["N", 0.3333, 1.0, 0.1235], ["N", 0.1667, 0.1667, 0.1235], ["N", 0.3333, 0.5, 0.1235], ["N", 0.5, 0.8333, 0.1235], ["N", 0.5, 0.3333, 0.1235], ["N", 0.6667, 0.6667, 0.1235], ["N", 0.8333, 1.0, 0.1235], ["N", 0.6667, 0.1667, 0.1235], ["N", 0.8333, 0.5, 0.1235], ["N", 0.0, 0.8333, 0.1235], ["N", 1.0, 0.3333, 0.1235], ["Ga", 0.1667, 0.6667, 0.165], ["Ga", 0.3333, 1.0, 0.165], ["Ga", 0.1667, 0.1667, 0.165], ["Ga", 0.3333, 0.5, 0.165], ["Ga", 0.5, 0.8333, 0.165], ["Ga", 0.5, 0.3333, 0.165], ["Ga", 0.6667, 0.6667, 0.165], ["Ga", 0.8333, 1.0, 0.165], ["Ga", 0.6667, 0.1667, 0.165], ["Ga", 0.8333, 0.5, 0.165], ["Ga", 0.0, 0.8333, 0.165], ["Ga", 1.0, 0.3333, 0.165], ["N", 0.0, 0.5, 0.1785], ["N", 0.1667, 0.8333, 0.1785], ["N", 0.0, 0.0, 0.1785], ["N", 0.1667, 0.3333, 0.1785], ["N", 0.3333, 0.6667, 0.1785], ["N", 0.3333, 0.1667, 0.1785], ["N", 0.5, 0.5, 0.1785], ["N", 0.6667, 0.8333, 0.1785], ["N", 0.5, 0.0, 0.1785], ["N", 0.6667, 0.3333, 0.1785], ["N", 0.8333, 0.6667, 0.1785], ["N", 0.8333, 0.1667, 0.1785], ["Ga", 0.0, 0.5, 0.22], ["Ga", 0.1667, 0.8333, 0.22], ["Ga", 0.0, 0.0, 0.22], ["Ga", 0.1667, 0.3333, 0.22], ["Ga", 0.3333, 0.6667, 0.22], ["Ga", 0.3333, 0.1667, 0.22], ["Ga", 0.5, 0.5, 0.22], ["Ga", 0.6667, 0.8333, 0.22], ["Ga", 0.5, 0.0, 0.22], ["Ga", 0.6667, 0.3333, 0.22], ["Ga", 0.8333, 0.6667, 0.22], ["Ga", 0.8333, 0.1667, 0.22], ["N", 0.1667, 0.6667, 0.2335], ["N", 0.3333, 1.0, 0.2335], ["N", 0.1667, 0.1667, 0.2335], ["N", 0.3333, 0.5, 0.2335], ["N", 0.5, 0.8333, 0.2335], ["N", 0.5, 0.3333, 0.2335], ["N", 0.6667, 0.6667, 0.2335], ["N", 0.8333, 1.0, 0.2335], ["N", 0.6667, 0.1667, 0.2335], ["N", 0.8333, 0.5, 0.2335], ["N", 0.0, 0.8333, 0.2335], ["N", 1.0, 0.3333, 0.2335], ["H", 0.3333, 1.0, 0.2551], ["H", 0.1667, 0.1667, 0.2551], ["H", 0.3333, 0.5, 0.2551], ["H", 0.5, 0.8333, 0.2551], ["H", 0.6667, 0.6667, 0.2551], ["H", 0.6667, 0.1667, 0.2551], ["H", 0.8333, 0.5, 0.2551], ["H", 0.0, 0.8333, 0.2551], ["H", 1.0, 0.3333, 0.2551], ["Be", 0.6185, 0.5968, 0.7032], ["La", 0.4432, 0.2254, 0.7935], ["O", 0.2859, 0.6939, 0.6945], ["O", 0.9811, 0.9039, 0.7249], ["Be", 0.818, 0.4792, 0.8841], ["Be", 0.8984, 0.3246, 0.7108], ["O", 0.1656, 0.1119, 0.8712], ["O", 0.5996, 0.7843, 0.9638], ["O", 0.4561, 0.1958, 0.6915], ["O", 0.6404, 0.3067, 0.6331], ["La", 0.1969, 0.4652, 0.9195], ["O", 0.9349, 0.2686, 0.6843], ["O", 0.1731, 0.8057, 0.9603], ["O", 0.6746, 0.2924, 0.7737], ["La", 0.1722, 0.0898, 0.9228], ["La", 0.7743, 0.2473, 0.9247], ["La", 0.1351, 0.4966, 0.6633], ["O", 0.5247, 0.6606, 0.7126], ["O", 0.1855, 0.318, 0.9605], ["La", 0.7749, 0.4751, 0.6631], ["O", 0.7299, 0.6367, 0.7269], ["O", 0.7046, 0.671, 0.8358], ["O", 0.6938, 0.0155, 0.7834], ["O", 0.0472, 0.1584, 0.774], ["Be", 0.8456, 0.7917, 0.7416], ["La", 0.3518, 0.3275, 0.6673], ["O", 0.0278, 0.6645, 0.6956], ["La", 0.5818, 0.1641, 0.7262], ["La", 0.2863, 0.5568, 0.7349], ["La", 0.9233, 0.0334, 0.8612], ["Be", 0.6108, 0.3369, 0.853], ["O", 0.4306, 0.8933, 0.8689], ["O", 0.1904, 0.117, 0.6918], ["Be", 0.0631, 0.0787, 0.8013], ["La", 0.3172, 0.332, 0.8558], ["Be", 0.1545, 0.6564, 0.9528], ["O", 0.2439, 0.4419, 0.785], ["Be", 0.4671, 0.6563, 0.9495], ["O", 0.8129, 0.4913, 0.9168], ["O", 0.7354, 0.3326, 0.8707], ["O", 0.4609, 0.4508, 0.8148], ["O", 0.3432, 0.6552, 0.6348], ["O", 0.6895, 0.9146, 0.845], ["La", 0.0355, 0.1579, 0.7167], ["La", 0.5177, 0.7702, 0.6686], ["O", 0.6962, 0.362, 0.9622], ["O", 0.2283, 0.3925, 0.7009], ["O", 0.684, 0.8404, 0.6339], ["O", 0.1793, 0.3458, 0.6349], ["Be", 0.41, 0.5406, 0.7958], ["O", 0.9063, 0.7395, 0.7704], ["O", 0.9118, 0.4768, 0.7973], ["O", 0.9866, 0.3354, 0.8963], ["O", 0.8243, 0.1374, 0.9601], ["O", 0.8602, 0.68, 0.6363], ["Be", 0.4755, 0.1621, 0.9491], ["Be", 0.7516, 0.3994, 0.7976], ["O", 0.6773, 0.4235, 0.8222], ["Be", 0.3077, 0.0969, 0.7075], ["O", 0.7171, 0.0397, 0.9], ["O", 0.8273, 0.9813, 0.6873], ["O", 0.9312, 0.6059, 0.8695], ["Be", 0.6065, 0.6882, 0.7419], ["La", 0.2648, 0.9643, 0.8534], ["La", 0.0162, 0.8737, 0.6691], ["O", 0.4647, 0.6773, 0.9158], ["La", 0.8874, 0.2505, 0.7816], ["Be", 0.1829, 0.2869, 0.7883], ["O", 0.2251, 0.93, 0.903], ["La", 0.0265, 0.453, 0.8535], ["O", 0.0021, 0.9865, 0.9593], ["Be", 0.7315, 0.0202, 0.7037], ["Be", 0.3325, 0.3459, 0.9519], ["O", 0.4913, 0.0398, 0.961], ["Be", 0.8344, 0.5061, 0.9533], ["La", 0.686, 0.8072, 0.8006], ["O", 0.4391, 0.6809, 0.8163], ["O", 0.368, 0.2111, 0.9609], ["La", 0.6461, 0.0925, 0.8551], ["O", 0.8306, 0.646, 0.9593], ["O", 0.2146, 0.1971, 0.8099], ["O", 0.4634, 0.5004, 0.9599], ["O", 0.9131, 0.2271, 0.833], ["O", 0.1835, 0.8622, 0.6367], ["O", 0.3178, 0.9784, 0.7981], ["O", 0.3393, 0.1751, 0.6325], ["La", 0.9166, 0.562, 0.7409], ["O", 0.2546, 0.4986, 0.8674], ["O", 0.1672, 0.6607, 0.9183], ["La", 0.9984, 0.7366, 0.9172], ["O", 0.7789, 0.3623, 0.71], ["O", 0.9282, 0.9085, 0.9018], ["O", 0.3077, 0.6504, 0.9614], ["O", 0.9981, 0.3833, 0.7372], ["O", 0.5588, 0.4396, 0.8674], ["O", 0.2555, 0.9245, 0.7034], ["La", 0.4952, 0.7134, 0.8653], ["La", 0.8299, 0.0894, 0.6473], ["O", 0.9941, 0.5201, 0.9607], ["O", 0.5009, 0.622, 0.7674], ["La", 0.7877, 0.9318, 0.9367], ["O", 0.9883, 0.0174, 0.6342], ["O", 0.1461, 0.7306, 0.8318], ["O", 0.7331, 0.8453, 0.7496], ["O", 0.5665, 0.0041, 0.6299], ["O", 0.5972, 0.0038, 0.6907], ["O", 0.779, 0.0991, 0.7326], ["La", 0.2935, 0.7537, 0.7978], ["Be", 0.6023, 0.5114, 0.833], ["O", 0.5205, 0.201, 0.9182], ["La", 0.57, 0.4298, 0.9203], ["La", 0.9143, 0.6842, 0.8209], ["La", 0.4101, 0.0335, 0.6553], ["O", 0.3258, 0.3351, 0.9157], ["O", 0.3511, 0.135, 0.7431], ["La", 0.3866, 0.8726, 0.9224], ["La", 0.1561, 0.9144, 0.7524], ["Be", 0.7286, 0.9802, 0.7544], ["O", 0.9687, 0.9471, 0.8181], ["Be", 0.1928, 0.7608, 0.6996], ["O", 0.959, 0.4616, 0.6332], ["O", 0.4796, 0.183, 0.8437], ["O", 0.5869, 0.5206, 0.6753], ["O", 0.1772, 0.7079, 0.7541]]}, "definitions": "The barrier for holes is the channel's valence edge less the insulator's, and that for electrons is the insulator's conduction edge less the channel's. By our own rule, the glass's valence edge passes over one filled level for every 20 anions, which in oxides usually puts it 0.2 to 0.7 eV under the highest, and with nitrogen can put it further. Its conduction edge passes over up to as many empty levels that are spread over fewer than ten atoms.", "run_times": ["r²SCAN and HSE06 on the channel's crystal (4 atoms): 11 s on 16 vCPUs (Intel Xeon).", "melt, quench and vibrations of the glass with PET-MAD, 6 runs (108 atoms): 2,262 to 2,686 s each on 4 vCPUs (AMD EPYC).", "r²SCAN relaxation of the glass in the DFT code, 6 runs (108 atoms): 210 to 685 s each on 16 vCPUs (AMD EPYC, Intel Xeon).", "levels of the glass in the DFT code, once with HSE06 and twice with dielectric-dependent PBE0, 6 runs (108 atoms): 259 to 440 s each on 16 vCPUs (AMD EPYC, Intel Xeon).", "melt and quench of the insulator on the channel with PET-MAD, 10 runs (292 atoms): 584 to 3,236 s each on 16 vCPUs (AMD EPYC, Intel Xeon).", "r²SCAN relaxation of the stack in the DFT code, 10 runs (382 atoms): 507 to 2,260 s each on 16 vCPUs (Intel Xeon)."]}